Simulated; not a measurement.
{"property": "adsorption energy", "adsorbate": "aniline", "adsorbate_name": "aniline", "adsorbate_formula": "C6H7N", "surface": "bare tetragonal W₂N(001), of the β-Mo₂N type", "series": ["Adsorption of aniline on the bare (100) faces of cubic nitrides and carbides, changing the compound"], "definition": "The energy of the slab with one adsorbate, less those of the relaxed clean slab and the free adsorbate, so that a negative one means binding. It has no zero-point, thermal or spin–orbit term.", "method": "Plane-wave PAW DFT, with a dipole correction and Gaussian smearing of 0.2 eV, extrapolated to none. r²SCAN+rVV10 relaxed the slabs at a cutoff of 570 eV with a shifted 2×2 mesh, and their energies are single points with a Γ-centred 3×3 mesh. rev-vdW-DF2 and vdW-DF2 each relaxed the lowest structure and its references again, with no search of its own (so a looser form may be lower in it) and with the slab scaled to its own lattice, at 510 eV (570 for vdW-DF2). The free adsorbate is in a box, at Γ with 0.01 eV of smearing, relaxed from a conformer that the learned potential OrbMol chose. The DFT code's cutoffs are the middle of a smooth edge, and its single points have its search for lower electronic states. The slab's runs have no spin.", "slab": "The slab was cut from the bulk crystal, with 4 atomic layers. The lowest 2 are held at the bulk's places. The best arrangements from annealing with the learned potential PET-MAD-S were at most 0.01 eV lower in DFT. Its cell has 64 W and 32 N, and one adsorbate on one side, which is 0.68 per nm².", "search": "The learned potential PET-MAD with D3 and another learned potential proposed poses from 240 starts and 64 further moves. DFT took a few steps in 10 trials, and went on to relax 3. The search was for the whole molecule, and didn't look for its reactions, whose products may lie much lower. Starts were put in contact, so a barrier may lie between the gas and a structure here.", "known_errors": "Against 5 measured energies of small molecules on RuO₂, IrO₂ and TiN, r²SCAN+rVV10 failed our check. It missed them by 0.47 eV on average (41% of their mean), mostly binding too strongly. The other methods' errors in the energies were 31% in rev-vdW-DF2, 17% in vdW-DF2 and 36% in RPBE. Against the RPA on its own structures, on Cu, Ru, Mo and TiN, r²SCAN+rVV10 bound molecules more strongly by 0.42 eV on average (44%, in 38 cases), and atoms and radicals by 0.45 eV (12%, in 17). rev-vdW-DF2 did so by 21% and 13%. In 70 random cases, two searches that were at least as thorough as this one differed by over 0.05 eV in five (by up to 1.2 eV, or about 50%), and in a sixth only one of them found a minimum with the molecule whole. So a lower structure is missed in a few per cent or more. In 25 cases, 1.3 to 2 times the area moved the energy by 0.02 eV on average (1%), and 0.19 at most. On ten metallic faces two more held layers moved CO's and O's energies by 0.06 eV on average (2%), and by 0.13 at most.", "notes": ["This ordered crystal is a model of the cubic phase, whose N atoms are disordered.", "The energies here count from a higher, metastable form."], "adsorption_energy_eV": {"r²SCAN+rVV10": -3.52, "rev-vdW-DF2": -3.1, "vdW-DF2": -1.74}, "agreement": "The 3 functionals agree on the sign. They span 1.78 eV, or 51% of r²SCAN+rVV10's value.", "log10_of_the_desorption_rate_per_s": {"about": "Only an estimate, which takes the binding energy for the barrier. Its prefactor of 1e16 per second is assumed, and could be off by two or three powers of ten. Each 0.1 eV of error in the energy is about another, and r²SCAN+rVV10 mostly binds too strongly, so the true rate is probably higher, and may lie outside the range. A reaction may come first.", "150 °C": {"r²SCAN+rVV10": -26, "range_over_the_functionals": [-26, -5]}, "300 °C": {"r²SCAN+rVV10": -15, "range_over_the_functionals": [-15, 1]}}, "in_r²SCAN+rVV10": {"geometry": {"about": "A bond here is a distance within 0.4 Å of the sum of two covalent radii, or 0.3 Å with H.", "binding": "5 of its C are each bonded to 1 W of the surface.", "bonds_to_the_surface": {"adsorbate C (which had bonds to 2 C and 1 H) to surface W (which had 2 N among its neighbours)": {"ang": [2.22, 2.26], "bond_index_ICOBI": [0.58, 0.53]}, "adsorbate C (which had bonds to 2 C and 1 H) to surface W (which had 3 N among its neighbours)": {"ang": [2.33, 2.35, 2.48], "bond_index_ICOBI": [0.42, 0.43, 0.31]}}, "height_of_its_lowest_C_over_the_outermost_N_and_W_ang": 1.9, "its_most_changed_bonds_free_and_adsorbed_ang": {"C–C": [[1.386, 1.515], [1.386, 1.501], [1.39, 1.475], [1.399, 1.457]], "C–N": [[1.39, 1.37]]}, "largest_move_in_the_slab_but_for_H_ang": {"N": 0.44}, "shortest_distance_to_its_periodic_images_ang": 6.43}, "parts_of_the_energy_eV": {"straining_the_slab": 0.57, "straining_the_adsorbate": 2.42, "between_its_periodic_images_without_the_slab": 0.0, "joining_the_two_in_those_shapes": -6.51}, "rVV10's_term_within_the_whole_eV": -0.75, "bader_charges_e": {"net_on_the_adsorbate's_atoms": -0.98, "at_its_closest_bonds_before_and_after": {"surface W (which had 2 N among its neighbours)": [0.65, 1.0], "adsorbate C (which had bonds to 2 C and 1 H)": [-0.01, -0.22], "surface W (which had 3 N among its neighbours)": [1.0, 1.19]}}, "dipole_of_the_free_adsorbate_debye": 1.7, "work_function_clean_and_covered_eV": [3.88, 3.57], "d_band_centre_of_the_clean_site_from_the_fermi_level_eV": {"W": -0.26}, "other_relaxed_structures": [{"binding": "6 of its C are each bonded to 1 W of the surface; its N is bonded to 1 W of the surface.", "closest_bonds": ["adsorbate C (which had bonds to 2 C and 1 H) to surface W (which had 2 N among its neighbours), 2.21 Å", "adsorbate C (which had bonds to 2 C and 1 H) to surface W (which had 2 N among its neighbours), 2.25 Å"], "energy_from_the_same_zero_eV": -3.43}], "structure": {"about": "In Å, from the slab's nearest atom, with z along the outward normal.", "cell_ang": [[12.103, 0.0, 0.0], [0.0, 12.103, 0.0], [0.0, 0.0, 27.0]], "adsorbate": ["N -4.10 1.21 3.16", "C -2.90 1.32 2.51", "C -2.43 2.65 2.18", "C -0.94 2.83 2.21", "C -0.09 1.69 2.23", "C -0.61 0.31 2.12", "C -2.11 0.16 2.28", "H -4.52 0.29 3.17", "H -4.77 1.94 2.98", "H -2.96 3.43 2.73", "H -0.58 3.72 2.72", "H 0.91 1.80 2.65", "H -0.05 -0.40 2.73", "H -2.42 -0.72 2.84"], "nearest_atoms_of_the_slab": ["W 0.00 0.00 0.00", "W -2.93 2.93 -0.01", "W 0.13 3.00 0.15", "W -3.04 -0.16 0.15", "N -1.49 1.44 -0.08", "N -4.51 4.49 0.37", "N 1.56 -1.60 0.37", "N 1.59 4.51 0.42", "W -6.00 2.98 0.08", "N -4.53 -1.62 0.43", "W -6.04 -0.06 -0.01", "W 0.04 6.03 -0.01", "W 3.10 2.95 0.00", "W -3.01 5.99 0.08", "W -2.98 -3.13 -0.01", "W 0.07 -3.10 0.08", "N -7.52 1.44 0.36", "W 3.05 -0.10 0.08"]}}, "as_the_other_functionals_relaxed_it": {"rev-vdW-DF2": {"lattice_longer_by_percent": 0.4, "bond_from_its_C_to_W_ang": 2.25}, "vdW-DF2": {"lattice_longer_by_percent": 2.9, "bond_from_its_C_to_W_ang": 2.33, "note": "Relaxed again without the adsorbate, its slab ended 0.08 eV below its first form in this functional, and its energies count from that lower one."}}, "orbital_levels_from_the_vacuum_eV": {"about": "An empty level within 1.2 eV of the vacuum is left out.", "r²SCAN+rVV10": {"free_adsorbate": {"highest_filled": -5.13}}}, "runs_below": "They are those on the slab with its adsorbate, and any that ran out of memory. The references' had like inputs, and are left out with their warnings. The first steps were stopped after six on purpose, which the DFT code can call a failure.", "run_times": ["relaxations with a learned potential, and not DFT (110 atoms): 35 s on one shared H100.", "search for poses with the learned potential PET-MAD-S 1.6.0 and D3 (110 atoms): 1,271 s on 16 vCPUs (AMD EPYC).", "r²SCAN+rVV10 first steps from several poses in the DFT code, 3 runs (110 atoms): 1,174 to 2,631 s each on 8 vCPUs (Intel Xeon).", "r²SCAN+rVV10 relaxation, 3 runs (110 atoms): 303 to 689 s each on 8 vCPUs (AMD EPYC, Intel Xeon).", "r²SCAN+rVV10 single point, 2 runs (110 atoms): 1,108 to 1,828 s each on 16 vCPUs (Intel Xeon).", "rev-vdW-DF2 relaxation (110 atoms): 441 s on 8 vCPUs (Intel Xeon).", "rev-vdW-DF2 single point (110 atoms): 106 s on 16 vCPUs (AMD EPYC).", "vdW-DF2 relaxation (110 atoms): 1,391 s on 8 vCPUs (Intel Xeon).", "vdW-DF2 single point (110 atoms): 123 s on 16 vCPUs (AMD EPYC)."]}